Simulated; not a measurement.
{"formula": "LaHfAu2Ga2", "space_group": "P-6m2", "property": "optical response and colour of a metal", "method": {"name": "r²SCAN", "program": "dft", "known_error": "In our tests on 21 metals, its reflectance near 633 nm missed the measured one by 4 percentage points in the median, but by 19 to 28 in copper, TiN and AuAl₂, and in an earlier test by 38 in VN."}, "notes": ["The spectrum is that of independent particles, without local fields or spin–orbit coupling. The free electrons' damping isn't calculated, but taken as 0.1 eV. The transitions between bands are smeared by 0.1 eV, and their lifetimes, which would smooth peaks and dips, are left out.", "A reflectance is a flat surface's at normal incidence, and the colour is that of its mirror reflection in daylight. They and ε are means over polarisations. The film is free-standing and has that mean ε, and the sunlight is AM1.5G. The sphere is far smaller than the wavelength, and a value for a range is a mean over photon energy.", "r²SCAN puts the filled d bands of Au too high, so any transitions from them begin too low, in a true metal by some tenths of an eV. These are the figures of the magnetic order that is given, and can change much with that order. The plasma energy and colour can be far off if the moments are false. r²SCAN misplaces the f levels of La, so the transitions from or to them are unreliable.", "The lowest plasmon is taken as the first energy at which ε₁ rises through zero with an ε₂ under 2, or under 5 if that zero is sharp. The strongest peak of energy loss can lie far higher. Over 8 eV ε₁ often grazes zero, so the plasmon can be many eV wide, and another zero could have counted. Its energy hasn't been tested against measurement."], "caution": "The crystal's structure or ground state is in some doubt; see the notes after the results.", "values": {"unscreened_plasma_energy_of_free_electrons_eV": 3.36, "least_unscreened_plasma_energy_over_polarisations_eV": 2.28, "polarisation_of_plasmon_and_onset": "across c", "lowest_plasmon_eV": 13.04, "interband_onset_eV": null, "reflectance_percent": {"450 nm": 43, "550 nm": 46, "633 nm": 47, "650 nm": 48}, "permittivity_at_633_nm": {"ε1": 2.0, "ε2": 15}, "interband_ε2": {"0.5 eV": 41, "0.75 eV": 23, "1 eV": 21, "1.25 eV": 27, "1.5 eV": 24, "2 eV": 15, "3 eV": 14, "5 eV": 8.8}, "colour_CIELAB": {"L*": 74, "a*": 0, "b*": 2, "C*": 2}, "sunlight_absorbed_by_an_opaque_piece_percent": 48, "daylight_through_a_10_nm_film_percent": 29, "width_of_hyperbolic_range_eV": 0.0, "absorption_of_a_small_sphere_in_water_um2_per_um3": {"400 to 700 nm": 15, "700 to 1350 nm": 5.6}, "mean_interband_ε2_from_800_to_2500_nm": 25}, "structure": {"cell": {"a": 4.439, "c": 7.365}, "sites": [["La", "1a", 0, 0, 0], ["Hf", "1b", 0, 0, 0.5], ["Au", "2h", "1/3", "2/3", 0.2979], ["Ga", "2i", "2/3", "1/3", 0.2962]], "relaxed_in": "r²SCAN", "starting_structure": "a calculated one from the Open Quantum Materials Database"}, "ground_state": {"method": "r²SCAN", "program": "dft", "energy_above_hull_meV_per_atom": 14, "magnetic_order": "ferromagnetic"}, "notes_on_the_results": {"notes": ["The free electrons' plasma energy is 3.36 eV (3.8 across c and 2.3 along c). The plasmon is given for light polarised across c, where the crystal conducts best. That polarisation's ε₁ first rises through zero at 1.01 eV, but with an ε₂ of 24 that is too damped to count as a plasmon. The lowest zero that is sharp, or has little loss, is the plasmon at 13.04 eV.", "Up to 8 eV, the mean ε₂ of the transitions between bands has a local peak of 28 at 1.4 eV. For light polarised across c, the ε₂ of the transitions between bands is already over 1 at 0.3 eV, the lowest energy that is looked at, so no onset is given. A clear window, in which it stays under 1 just above the plasmon, is looked for only where the plasmon lies under 5 eV.", "At 633 nm, by axis, ε is 3.4 + 14i across c and −0.64 + 16i along c. Depending on the polarisation, it reflects 45% across c and 51% along c, a contrast of 6 points.", "The absorption of a small sphere of it in water has no strong, clear peak between 0.5 and 5 eV, but rises to 51 μm² per μm³ by 5 eV. The sphere's plasmon needs ε₁ near −3.5 and a small ε₂.", "From 3.24 eV to 3.86 eV, ε₁ is negative for one polarisation and positive for another, and that is the widest of several such stretches. But to count as hyperbolic it has to be larger in size than ε₂ in both, and no such range is 0.05 eV wide. Within that stretch it comes nearest at 3.36 eV, where ε is −0.96 + 14i across c and 1.2 + 8.9i along c.", "The remaining notes are on the crystal's structure and ground state.", "DFT often gives a metal weak moments that the real one lacks, so this one's may not be real."]}, "run_times": {"this_property": ["r²SCAN single point with independent-particle optics (6 atoms, 968 k-points, 106 bands, k·p interpolation between the k-points, spin-polarised): 3.0 min on 4 vCPUs (AMD EPYC)."]}}